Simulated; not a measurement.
{"formula": "Hf2PdZn6", "space_group": "P-3m1", "property": "electric field gradients and quadrupole couplings", "method": {"name": "r²SCAN", "program": "our DFT code", "known_error": "In our tests on 74 crystals, 83 quadrupole couplings of various elements lay typically 10% from the measured ones, and within 25% four times in five, though small ones can be far off."}, "notes": ["The gradients are for atoms at rest. Vzz is the tensor's principal value of largest size. A coupling is the size of eQVzz/h, for the isotope's tabulated quadrupole moment Q (Stone, IAEA, INDC(NDS)-0833, 2021).", "Spin–orbit coupling is left out, which can move the gradients at and beside Hf. In our tests it moved some heavy elements' by next to nothing, and Bi's in Bi₂Se₃ by over half.", "The gradient at Pd is what is left of large parts that cancel. In our repeats of gradients over 0.3 × 10²¹ V/m² that passed our other checks, our DFT code's and VASP's sizes differed by over a quarter at 3 of 36 sites of Pd and 12 of 55 of Pt."], "caution": "Some of these results are doubtful; see the notes after them.", "structure": {"cell": {"a": 5.427, "c": 5.552}, "sites": [["Hf", "2d", "1/3", "2/3", 0.1356], ["Pd", "1a", 0, 0, 0], ["Zn", "6i", 0.1791, 0.8209, 0.6696]], "relaxed_in": "r²SCAN", "starting_structure": "a calculated one from the Alexandria database"}, "values": {"sites": {"Hf": {"Vzz_1e21_V_per_m2": 13.9, "asymmetry": 0.0, "isotope": "177Hf", "quadrupole_coupling_size_MHz": 1132, "highest_NQR_line_MHz": 242}, "Pd": {"Vzz_1e21_V_per_m2": 1.96, "asymmetry": 0.0, "isotope": "105Pd", "quadrupole_coupling_size_MHz": 31.2, "highest_NQR_line_MHz": 9.37}, "Zn": {"Vzz_1e21_V_per_m2": -1.47, "asymmetry": 0.96, "Vzz_axis": "at 47° to its shortest bond (to Pd)", "isotope": "67Zn", "quadrupole_coupling_size_MHz": 4.33, "highest_NQR_line_MHz": 1.15}}}, "ground_state": {"method": "r²SCAN", "program": "our DFT code", "energy_above_hull_meV_per_atom": 84, "magnetic_order": "none"}, "notes_on_the_results": {"notes": ["At Hf and Pd, a coarser mesh of k-points may change the gradient by up to a quarter, or by 0.04 × 10²¹ V/m² where it is small.", "Where the asymmetry is near 1, Vzz's sign and axis say little."]}, "run_times": {"this_property": ["Our DFT code, r²SCAN single point with electric field gradients, 2 runs (9 atoms): 14 s (1,440 k-points) and 21 s (15×15×15 k-mesh) on 16 vCPUs (Intel Xeon)."]}}